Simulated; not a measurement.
{"formula": "InSe", "space_group": "C2/m", "property": "point defect", "of": {"defect": "interstitial H"}, "method": {"name": "r²SCAN+rVV10 supercell at one k-point, searched from several starting structures in PBEsol, corrected for its size, and set against HSE06's band edges", "program": "VASP 6.6.1, with our DFT code for the band edges and the permittivity, and pydefect 0.10.1 for the correction", "known_error": "Hydrogen's levels were 0.07 eV from measured ones on average in eight semiconductors; formation energies were 0.5 eV off for Schottky and Frenkel pairs, nearly all in halides, and a like calculation of neutral oxygen vacancies was 0.8 eV off."}, "notes": ["Charges from +1 to −1 were calculated, in a supercell of 48 atoms whose images lie 11.1 Å apart. There, at one mean-value k-point, away from Γ, VASP relaxed 13 defect structures with PBEsol, and then, with r²SCAN+rVV10, the best at each charge that the defect held. A relaxation stops, often at its first step in the second functional, once it is predicted to gain under 4 meV more in the first or 8 meV in the second, and that gain is counted. One that runs out of steps may have up to 50 meV left. The size correction (after Kumagai and Oba) uses a static permittivity of 11 to 20 by axis.", "H₂ is taken as no richer than at 1000 K and 1 bar, and all else is at 0 K.", "Only the nearest neighbours are listed, so longer bonds may be left out.", "The remaining notes are on the crystal's structure and ground state.", "The gap in r²SCAN+rVV10 is typically 20 to 30% too narrow, by our tests."], "caution": "The crystal's structure or ground state is in some doubt; see the notes after the results.", "structure": {"cell": {"a": 11.752, "b": 4.106, "c": 4.711, "beta": 110.35}, "sites": [["In", "4i", 0.1131, 0, 0.4644], ["Se", "4i", 0.3424, 0, 0.8506]], "relaxed_in": "r²SCAN+rVV10", "starting_structure": "a calculated one from the Materials Project"}, "values": {"host_band_gap_eV": 1.58, "stable_charges": [1, -1], "transition_levels": [{"charges": "+1/-1", "above_valence_band_eV": 0.95, "below_conduction_band_eV": 0.62}], "formation_energy_with_fermi_level_at_valence_band_top_eV": {"+1": 1.02, "-1": 2.92}, "formation_energy_with_fermi_level_in_mid_gap_eV": 1.81, "growth_for_these_energies": {"favours_the_defect": "most", "chemical_potentials_from_elements_at_0_K_eV": {"H": -0.71}, "in_equilibrium_with": ["H₂ gas at 1000 K and 1 bar"]}}, "ground_state": {"method": "r²SCAN+rVV10", "program": "our DFT code", "energy_above_hull_meV_per_atom": 14, "magnetic_order": "none"}, "notes_on_the_results": {"notes": ["Aligned by the mean electrostatic potential, HSE06's valence-band top lies 0.17 eV below r²SCAN+rVV10's, and its conduction-band bottom 0.15 eV above r²SCAN+rVV10's, whose gap is 1.26 eV with the supercell's settings. Unless it is said below, a deep level stays put while those edges move, so its depth changes by that edge's shift.", "The level (+1/−1) takes more than one electron at once (negative U), and there the charge 0 lies 0.61 eV higher by a hydrogen-like estimate.", "At a charge of +1, it has 1 Se at 1.53 Å, and one In atom has moved 0.8 Å away from it. At a charge of −1, it has 2 In at 1.91 Å.", "The remaining notes are on the crystal's structure and ground state.", "The crystal lies 14 meV per atom above another structure of this formula, one from the Materials Project in space group R3m."]}, "run_times": {"this_property": ["Our DFT code, r²SCAN single point, 2 runs (4 atoms): 6 s (100 k-points) and 10 s (360 k-points) on 4 vCPUs (AMD EPYC).", "Our DFT code, r²SCAN single point with band energies, 5 runs (4 atoms): from 6 s (100 k-points, bands at 11 k-points) to 10 s (100 k-points, bands at 156 k-points) on 4 vCPUs (AMD EPYC), summing to 38 s.", "Our DFT code, HSE06 single point with band energies (4 atoms, 147 k-points, bands at 8 k-points): 80 s on 16 vCPUs (AMD EPYC).", "Our DFT code, r²SCAN DFPT Γ-point phonons, permittivity and Born charges with their ground state (4 atoms, 147 k-points, 784-point k-mesh for the density and further k-points of its own for the field's response): 34 s on 16 vCPUs (AMD EPYC).", "pydefect, finite-size charge corrections, 13 runs: 2 to 3 s each on 4 vCPUs (AMD EPYC), summing to 27 s.", "Its runs, timed or not, include those on the perfect crystal, and any on an element, but not those behind its hull of competing phases."]}}